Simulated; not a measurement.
{"formula": "BaSi6", "space_group": "Im-3m", "property": "Bader charges", "method": {"name": "r²SCAN, with Bader's analysis of the density", "program": "our DFT code", "known_error": "In our tests on over 100 crystals, our DFT code's and VASP's mean charges of an element differed by 0.01 e in the median, and by about 0.3 e at most, in perchlorates, where our DFT code's match a calculation with all the electrons."}, "notes": ["A Bader charge is not an oxidation state: in a salt it's usually smaller, and in an alloy it also counts how the atoms share the space.", "Our own script averages the atoms' charges, and gives any maximum of the density on a bond between two like atoms of a non-metal or metalloid to those atoms.", "Electrons between the atoms, as in an electride, count as an atom's unless the density has a maximum there."], "structure": {"cell": {"a": 6.744}, "sites": [["Ba", "2a", 0, 0, 0], ["Si", "12d", 0.25, 0, 0.5]], "relaxed_in": "r²SCAN", "starting_structure": "a calculated one from the Alexandria database"}, "values": {"mean_charges_e": {"Ba": 1.37, "Si": -0.23}, "mean_basin_volumes_Å3": {"Ba": 28.2, "Si": 20.9}}, "ground_state": {"method": "r²SCAN", "program": "our DFT code", "energy_above_hull_meV_per_atom": 76, "magnetic_order": "none"}, "run_times": {"this_property": ["Our DFT code, r²SCAN single point with Bader charges (7 atoms, 9×9×9 k-mesh): 10 s on 4 vCPUs (Intel Xeon)."]}}